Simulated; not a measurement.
{"formula": "GdAlO3", "space_group": "Pnma", "property": "the elastic constants, and the bulk, shear and Young's moduli", "method": {"name": "small strains, starting from the crystal as relaxed in rVV10", "program": "VASP 6.6.1", "run_in": "rVV10", "as_run": ["VASP strained the relaxed crystal, in rVV10."], "in_general": "The cell is strained slightly along each independent direction, its atoms are relaxed, and the elastic constants are read from the stresses, in the ground state's own method and magnetic order. The moduli are Hill's means for a dense polycrystal at 0 K. They say how a perfect crystal gives at first, and nothing of when it yields or breaks. Our DFT code, VASP or ABINIT gives the forces and stresses, and our own scripts fit the constants to them. Outside our DFT code they also relax the atoms, and they correct VASP's stress for its cutoff."}, "notes": ["VASP strained the relaxed crystal, in rVV10."], "values": {"bulk_modulus_in_GPa": 185, "shear_modulus_in_GPa": 108, "Young's_modulus_in_GPa": 272}, "structure": {"cell": {"a": 5.382, "b": 7.531, "c": 5.306}, "sites": [["Gd", "4c", 0.0418, 0.25, 0.491], ["Al", "4a", 0, 0, 0], ["O", "4c", 0.4835, 0.25, 0.5761], ["O", "8d", 0.2126, 0.5403, 0.7127]], "relaxed_in": "rVV10", "starting_structure": "a measured one from the Crystallography Open Database"}, "notes_on_the_results": {"notes": ["Elastic constants in GPa (atoms relaxed under strains of about 1%, x along a and y in the plane of a and b): C₁₁ = 275, C₁₂ = 119, C₁₃ = 111, C₂₂ = 310, C₂₃ = 140, C₃₃ = 354, C₄₄ = 131, C₅₅ = 88.8, C₆₆ = 145.", "A polycrystal, by Hill's mean: bulk modulus 185 GPa, shear modulus 108 GPa, Young's modulus 272 GPa, Poisson's ratio 0.26."]}, "run_times": {"this_calculation": ["The learned potential PET-OMat, finite-difference Hessian to precondition DFT's relaxation, 7 runs (20 atoms): 10 to 12 s each on 4 vCPUs (AMD EPYC), summing to 78 s.", "VASP, rVV10 relaxation in a fixed cell for the elastic constants, 7 runs (20 atoms, 96 k-points, spin-polarised): from 6.6 min (2 steps) to 10 min (3 steps) on 32 vCPUs, summing to 58 min.", "Together these used 31 vCPU-hours."]}}